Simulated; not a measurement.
{"formula": "Mg14FeSb", "space_group": "P-6m2", "property": "Bader charges", "method": {"name": "r²SCAN, with Bader's analysis of the density", "program": "our DFT code", "known_error": "In our tests on over 100 crystals, our DFT code's and VASP's mean charges of an element differed by 0.01 e in the median, and by about 0.3 e at most, in perchlorates, where our DFT code's match a calculation with all the electrons."}, "notes": ["A Bader charge is not an oxidation state: in a salt it's usually smaller, and in an alloy it also counts how the atoms share the space.", "Our own script averages the atoms' charges, and gives any maximum of the density on a bond between two like atoms of a non-metal or metalloid to those atoms.", "Electrons between the atoms, as in an electride, count as an atom's unless the density has a maximum there.", "The values leave out spin–orbit coupling.", "The remaining notes are on the crystal's structure and ground state.", "r²SCAN puts the magnetic metals Cr, Fe and Co too low in energy beside many of their compounds, so one that has been made can seem unstable, most of all where that element is among its competing phases.", "r²SCAN can give a metal moments that are too large, or that the real one lacks, and can choose the wrong order."], "caution": "Some of these results are doubtful; see the notes after them.", "structure": {"cell": {"a": 6.282, "c": 10.146}, "sites": [["Mg", "2g", 0, 0, 0.2506], ["Mg", "3j", 0.8341, 0.1659, 0], ["Mg", "3k", 0.8333, 0.1667, 0.5], ["Mg", "6n", 0.498, 0.502, 0.2419], ["Fe", "1c", "1/3", "2/3", 0], ["Sb", "1d", "1/3", "2/3", 0.5]], "relaxed_in": "r²SCAN", "starting_structure": "a calculated one from the Alexandria database"}, "values": {"mean_charges_e": {"Mg": null, "Fe": -3.83, "Sb": -2.7}, "mean_basin_volumes_Å3": {"Mg": 12.9, "Fe": 54.9, "Sb": 50.0}, "electrons_outside_the_atoms_per_formula_unit": null}, "ground_state": {"method": "r²SCAN", "program": "our DFT code", "energy_above_hull_meV_per_atom": 117, "magnetic_order": "ferromagnetic", "kind_of_order_is_decided_in_this_method": false}, "notes_on_the_results": {"notes": ["The density has maxima away from the nuclei, whose 6.22 electrons per formula unit belong to no atom.", "Some are so faint that a small change of the density could remove them. Mg has +0.91 e with them and about +0.53 without, so its charge is not settled.", "The basins leave out 18% of the cell, where the density is under 0.001 electrons per bohr³ or belongs to no atom.", "The remaining notes are on the crystal's structure and ground state.", "The magnetic order is undecided, since an order that lay near or below parallel spins in rougher runs has no final run on this structure.", "A distortion to a lower symmetry strains the crystal by up to 0.4% and shifts atoms by up to 0.02 Å, which is averaged out in the structure that is given."]}, "run_times": {"this_property": ["Our DFT code, r²SCAN single point with Bader charges (32 atoms, 320 k-points, spin-polarised): 11 min on 16 vCPUs (Intel Xeon)."]}}